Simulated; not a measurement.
{"formula": "RbEuP4O12", "space_group": "P2_1/c", "property": "refractive index and optical absorption", "method": {"name": "r²SCAN by independent particles, moved to HSE06's gap, without excitons, local fields, phonons or spin–orbit coupling", "program": "dft", "known_error": "We have no test on magnets, and in our tests on 54 other crystals with direct gaps over 1.2 eV, it missed the refractive index measured below the gap by 3% on average."}, "notes": ["Spin–orbit coupling, which is left out, splits a partly filled f shell, and may change the gap and this spectrum markedly.", "The onsets share the error of HSE06's gap. We have no test on trivalent europium, whose empty 4f level may set the gap, and in our tests on three chalcogenides of divalent europium, whose gaps start from 4f levels, HSE06 was 1 to 1.5 eV narrower than the measured gap.", "The remaining notes are on the crystal's structure and ground state.", "r²SCAN puts Eu's filled 4f levels too high, which narrows the gap of a compound of divalent Eu or closes it, and its volume can be 5% too small. It also binds trivalent Eu too weakly, by about 0.6 eV for each Eu atom beyond its usual error, in our test against measurement.", "Beside the open 4f shell of trivalent Ce, Eu or Yb, the gap in r²SCAN usually opens at the 4f levels, and was 4 to 8 times too narrow in our tests on five oxides.", "r²SCAN can choose the wrong magnetic order, or give one to a crystal that really has none."], "caution": "Some of these results are doubtful; see the notes after them.", "structure": {"cell": {"a": 10.435, "b": 8.991, "c": 12.853, "beta": 124.84}, "sites": [["Rb", "4e", 0.241, 0.0654, 0.044], ["Eu", "4e", 0.316, 0.7264, 0.8156], ["P", "4e", 0.0241, 0.0261, 0.275], ["P", "4e", 0.1983, 0.6054, 0.0212], ["P", "4e", 0.3212, 0.1726, 0.362], ["P", "4e", 0.3843, 0.0943, 0.7397], ["O", "4e", 0.0389, 0.546, 0.8963], ["O", "4e", 0.0676, 0.5838, 0.713], ["O", "4e", 0.1333, 0.5948, 0.3053], ["O", "4e", 0.1531, 0.1562, 0.3385], ["O", "4e", 0.1625, 0.7084, 0.0922], ["O", "4e", 0.2628, 0.0508, 0.5946], ["O", "4e", 0.2749, 0.2081, 0.7522], ["O", "4e", 0.3017, 0.6586, 0.9841], ["O", "4e", 0.3656, 0.0326, 0.3282], ["O", "4e", 0.422, 0.5373, 0.3229], ["O", "4e", 0.4248, 0.2427, 0.4886], ["O", "4e", 0.4837, 0.6788, 0.7455]], "relaxed_in": "r²SCAN", "starting_structure": "a calculated one from the Materials Project"}, "values": {"refractive_index_at_long_wavelengths": 1.58, "electronic_permittivity": 2.49, "refractive_index_at_589_nm": 1.59, "refractive_index_at_589_nm_by_polarisation": {"at 61° from a": 1.57, "at 26° from c": 1.6, "along b": 1.6}, "birefringence_at_long_wavelengths": 0.024, "birefringence_at_589_nm": 0.029, "abbe_number": 51, "onset_of_direct_absorption_at_1_per_μm_eV": 3.73, "onset_above_band_gap_eV": 0.0, "onset_of_direct_absorption_at_10_per_μm_eV": 9.79, "direct_absorption_at_589_nm_per_μm": 0, "efficiency_of_an_ideal_solar_cell_0.5_μm_thick_by_direct_absorption_percent": 0.5}, "ground_state": {"method": "r²SCAN", "program": "dft", "energy_above_hull_meV_per_atom": 0, "magnetic_order": "ferromagnetic", "kind_of_order_is_decided_in_this_method": false}, "notes_on_the_results": {"notes": ["Every transition is moved up by 2.95 eV, which makes the least direct gap 3.73 eV, as in HSE06. That is also its band gap, to within 0.02 eV.", "The transition across r²SCAN's least direct gap, at Γ, is forbidden or nearly so: its Kane energy 2|p|²/m is under 0.01 eV. No transition at that point up to 3.0 eV higher has a mean Kane energy of 1 eV.", "The polarisations' onsets lie close together: their spread, from where one reaches 1 per μm to where all do, is 0.03 eV.", "Up to 11 eV, the mean ε₂, smoothed by 0.1 eV, has a peak of 0.36 at 4.1 eV.", "The shift exceeds the gap that it corrects, so the strength of the absorption near the edge is uncertain. Where that absorption is strong, the index is uncertain too, even at long wavelengths. In a magnet one shift for all transitions is crude, and those within an ion's own shell, which colour many such crystals, are missing. r²SCAN misplaces the f levels of Eu, so the transitions from or to them are unreliable.", "The remaining notes are on the crystal's structure and ground state.", "Its Eu has a moment of about 6 μB, which marks it as trivalent, or nearly so. The real trivalent ion has no moment in its ground state, since its orbital moment, which is left out here, cancels its spin. r²SCAN also puts its one empty majority-spin 4f level at or just above the Fermi level, which closes any real gap or makes it far too narrow.", "The magnetic order is undecided, since the lowest states are too close to rank with confidence."]}, "run_times": {"this_property": ["HSE06 single point with band energies (72 atoms, 6 k-points, bands at 6 k-points, spin-polarised): 3.4 min on 32 vCPUs (AMD EPYC).", "r²SCAN single point with independent-particle optics (72 atoms, 48 k-points, 508 bands, k·p interpolation between the k-points, spin-polarised): 5.8 min on 16 vCPUs (AMD EPYC).", "r²SCAN single point with independent-particle optics (72 atoms, 48 k-points, 1 k-point for the optics, 139 empty bands, spin-polarised): 15 min on 16 vCPUs (AMD EPYC).", "Together these used 7.3 vCPU-hours."]}}